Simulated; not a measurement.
{"material": "amorphous Zn₁O₀.₇₃N₀.₁₈ on 4H-SiC", "family": "amorphous insulators on GaN and silicon carbide", "design": {"channel": "4H-SiC", "host": "Zn", "guest": null, "share": 0.3, "nitrogen": 0.2}, "what": "one periodic stack of amorphous Zn₁O₀.₇₃N₀.₁₈ and 4H-SiC(0001), with two interfaces", "formula": "Zn73C120H24N16O61Si120", "method": "Quenched from the melt with the learned potential PET-MAD, and partly relaxed in r²SCAN with the channel's inner planes held. The barriers use this stack's line-up, HSE06 edges for the channel, and dielectric-dependent PBE0 edges for the vibrating glass. The channel is two mirrored halves, whose backs are capped with hydrogen and face each other across a gap.", "check_against_measurements": {"summary": "Barriers for holes were compared with 18 photoemission values from three groups, mostly of simple oxides on GaN. A change of insulator within one group's values was 0.63 eV off, against 1.03 eV for predicting no change, but among the metal oxides alone it was hardly better than predicting no change. Barriers for electrons failed the same check (1.6 eV off, no better than no change), and oxynitrides, the interface's own dipole and the other properties are unchecked.", "properties": {"barrier for holes": {"bar": "missed, with an error in a change of 0.63 eV, where 0.5 was allowed and predicting no change gives 1.03", "least_change_taken_as_resolved": "0.65 eV"}}, "failed": {"barrier for electrons": "an error in a change of 1.63 eV, against a bar of 0.50 and 1.60 for predicting no change"}}, "known_limit": "Against 12 measured cases on GaN and SiC, ten of this method's conduction edges were within about 0.8 eV, as often high as low. MgO's was about 3 eV too low, and that of an oxide of Al and Ti 1.5 eV too high. So a change in the barrier for electrons between insulators was no better than predicting none.", "caveats": ["By our own rule, a cell is partly crystallised if its cations' strongest Bragg peak is over half a perfect crystal's. Glassy ones have 0.15 to 0.4 of it, and some lie between.", "The hybrid's gaps of these glasses can miss those of real films by about 2 eV either way. Silica's is 9.9 eV against a measured 8.9 (Afanas'ev and Stesmans, 2000), and MgO's barriers on GaN are 2.3 eV for holes and 0.1 for electrons, against a measured 1.2 and 2.8 (Supardan and colleagues, 2019)."], "quench_ps": 14.1, "partly_crystallised": false, "strongest_bragg_peak_of_the_cations": 0.182, "barriers_ev": {"electrons": -2.131, "holes": 1.153}, "r2scan_gap_at_one_k_point_ev": 1.01, "largest_force_left_ev_angstrom": 0.203, "structure_from_learned_potential": {"lattice_angstrom": [[9.228, 5.328, 0.0], [-9.228, 5.328, 0.0], [0.0, 0.0, 48.996]], "sites_fractional": [["Si", 0.9963, 0.5003, 0.5584], ["Si", 0.1677, 0.8348, 0.561], ["Si", 0.9999, 0.9999, 0.5598], ["Si", 0.1636, 0.3352, 0.558], ["Si", 0.33, 0.6658, 0.5585], ["Si", 0.3288, 0.1667, 0.5615], ["Si", 0.4968, 0.502, 0.5589], ["Si", 0.6637, 0.8341, 0.5594], ["Si", 0.4999, 0.0049, 0.5604], ["Si", 0.6617, 0.3346, 0.5584], ["Si", 0.83, 0.6655, 0.5612], ["Si", 0.8325, 0.168, 0.5587], ["C", 0.1647, 0.6681, 0.5465], ["C", 0.3329, 0.0019, 0.5476], ["C", 0.1642, 0.1666, 0.5468], ["C", 0.3313, 0.501, 0.5456], ["C", 0.4983, 0.8363, 0.5472], ["C", 0.4949, 0.3332, 0.5467], ["C", 0.6657, 0.6688, 0.5469], ["C", 0.8324, 0.9998, 0.5469], ["C", 0.6652, 0.1681, 0.5467], ["C", 0.8296, 0.5008, 0.5464], ["C", 0.9992, 0.8326, 0.5477], ["C", 0.9969, 0.3338, 0.5456], ["Si", 0.1663, 0.6673, 0.5081], ["Si", 0.3332, 0.0004, 0.5086], ["Si", 0.1665, 0.1663, 0.5082], ["Si", 0.3331, 0.5001, 0.5076], ["Si", 0.4997, 0.8341, 0.5082], ["Si", 0.4986, 0.3329, 0.5082], ["Si", 0.6669, 0.6672, 0.5082], ["Si", 0.8334, 0.9997, 0.5081], ["Si", 0.6661, 0.1667, 0.508], ["Si", 0.8326, 0.5005, 0.508], ["Si", 0.9999, 0.8329, 0.5087], ["Si", 0.9993, 0.3333, 0.5076], ["C", 0.1667, 0.5, 0.4952], ["C", 0.3333, 0.8333, 0.4952], ["C", 0.1667, 1.0, 0.4952], ["C", 0.3333, 0.3333, 0.4952], ["C", 0.5, 0.6667, 0.4952], ["C", 0.5, 0.1667, 0.4952], ["C", 0.6667, 0.5, 0.4952], ["C", 0.8333, 0.8333, 0.4952], ["C", 0.6667, 1.0, 0.4952], ["C", 0.8333, 0.3333, 0.4952], ["C", 0.0, 0.6667, 0.4952], ["C", 0.0, 0.1667, 0.4952], ["Si", 0.1667, 0.5, 0.4565], ["Si", 0.3333, 0.8333, 0.4565], ["Si", 0.1667, 1.0, 0.4565], ["Si", 0.3333, 0.3333, 0.4565], ["Si", 0.5, 0.6667, 0.4565], ["Si", 0.5, 0.1667, 0.4565], ["Si", 0.6667, 0.5, 0.4565], ["Si", 0.8333, 0.8333, 0.4565], ["Si", 0.6667, 1.0, 0.4565], ["Si", 0.8333, 0.3333, 0.4565], ["Si", 0.0, 0.6667, 0.4565], ["Si", 0.0, 0.1667, 0.4565], ["C", 0.1667, 0.6667, 0.4437], ["C", 0.3333, 0.0, 0.4437], ["C", 0.1667, 0.1667, 0.4437], ["C", 0.3333, 0.5, 0.4437], ["C", 0.5, 0.8333, 0.4437], ["C", 0.5, 0.3333, 0.4437], ["C", 0.6667, 0.6667, 0.4437], ["C", 0.8333, 0.0, 0.4437], ["C", 0.6667, 0.1667, 0.4437], ["C", 0.8333, 0.5, 0.4437], ["C", 0.0, 0.8333, 0.4437], ["C", 0.0, 0.3333, 0.4437], ["Si", 0.1667, 0.6667, 0.4051], ["Si", 0.3333, 0.0, 0.4051], ["Si", 0.1667, 0.1667, 0.4051], ["Si", 0.3333, 0.5, 0.4051], ["Si", 0.5, 0.8333, 0.4051], ["Si", 0.5, 0.3333, 0.4051], ["Si", 0.6667, 0.6667, 0.4051], ["Si", 0.8333, 0.0, 0.4051], ["Si", 0.6667, 0.1667, 0.4051], ["Si", 0.8333, 0.5, 0.4051], ["Si", 0.0, 0.8333, 0.4051], ["Si", 0.0, 0.3333, 0.4051], ["C", 1.0, 0.5, 0.3924], ["C", 0.1667, 0.8333, 0.3924], ["C", 0.0, 0.0, 0.3924], ["C", 0.1667, 0.3333, 0.3924], ["C", 0.3333, 0.6667, 0.3924], ["C", 0.3333, 0.1667, 0.3924], ["C", 0.5, 0.5, 0.3924], ["C", 0.6667, 0.8333, 0.3924], ["C", 0.5, 1.0, 0.3924], ["C", 0.6667, 0.3333, 0.3924], ["C", 0.8333, 0.6667, 0.3924], ["C", 0.8333, 0.1667, 0.3924], ["Si", 1.0, 0.5, 0.3538], ["Si", 0.1667, 0.8333, 0.3538], ["Si", 0.0, 0.0, 0.3538], ["Si", 0.1667, 0.3333, 0.3538], ["Si", 0.3333, 0.6667, 0.3538], ["Si", 0.3333, 0.1667, 0.3538], ["Si", 0.5, 0.5, 0.3538], ["Si", 0.6667, 0.8333, 0.3538], ["Si", 0.5, 1.0, 0.3538], ["Si", 0.6667, 0.3333, 0.3538], ["Si", 0.8333, 0.6667, 0.3538], ["Si", 0.8333, 0.1667, 0.3538], ["C", 0.1667, 0.6667, 0.3409], ["C", 0.3333, 0.0, 0.3409], ["C", 0.1667, 0.1667, 0.3409], ["C", 0.3333, 0.5, 0.3409], ["C", 0.5, 0.8333, 0.3409], ["C", 0.5, 0.3333, 0.3409], ["C", 0.6667, 0.6667, 0.3409], ["C", 0.8333, 0.0, 0.3409], ["C", 0.6667, 0.1667, 0.3409], ["C", 0.8333, 0.5, 0.3409], ["C", 0.0, 0.8333, 0.3409], ["C", 0.0, 0.3333, 0.3409], ["H", 0.1667, 0.6667, 0.319], ["H", 0.3333, 0.0, 0.319], ["H", 0.1667, 0.1667, 0.319], ["H", 0.3333, 0.5, 0.319], ["H", 0.5, 0.8333, 0.319], ["H", 0.5, 0.3333, 0.319], ["H", 0.6667, 0.6667, 0.319], ["H", 0.8333, 0.0, 0.319], ["H", 0.6667, 0.1667, 0.319], ["H", 0.8333, 0.5, 0.319], ["H", 0.0, 0.8333, 0.319], ["H", 0.0, 0.3333, 0.319], ["Si", 0.0051, 0.5054, 0.9982], ["Si", 0.1702, 0.8387, 0.0001], ["Si", 0.9997, 0.0021, 0.9989], ["Si", 0.1693, 0.3363, 0.9993], ["Si", 0.3369, 0.6716, 0.9987], ["Si", 0.332, 0.1708, 0.9997], ["Si", 0.5041, 0.5062, 0.9989], ["Si", 0.6697, 0.8397, 0.0003], ["Si", 0.5053, 0.004, 0.0004], ["Si", 0.6616, 0.3317, 0.9994], ["Si", 0.8376, 0.6696, 0.0012], ["Si", 0.836, 0.1732, 0.9993], ["C", 0.1704, 0.6706, 0.0123], ["C", 0.3375, 0.0052, 0.0125], ["C", 0.1664, 0.1693, 0.0127], ["C", 0.3362, 0.5047, 0.0118], ["C", 0.5011, 0.8356, 0.0127], ["C", 0.4997, 0.3376, 0.0124], ["C", 0.6698, 0.6714, 0.0127], ["C", 0.8349, 0.0054, 0.0126], ["C", 0.6686, 0.1699, 0.0131], ["C", 0.8338, 0.499, 0.012], ["C", 0.0032, 0.8372, 0.0131], ["C", 0.0033, 0.3382, 0.0121], ["Si", 0.1672, 0.6669, 0.0509], ["Si", 0.3341, 0.001, 0.0511], ["Si", 0.1664, 0.1671, 0.0511], ["Si", 0.3338, 0.5009, 0.0508], ["Si", 0.4998, 0.8334, 0.0513], ["Si", 0.4999, 0.3342, 0.051], ["Si", 0.667, 0.6674, 0.0513], ["Si", 0.8338, 0.0012, 0.0511], ["Si", 0.6671, 0.1672, 0.0513], ["Si", 0.8335, 0.4992, 0.0509], ["Si", 0.0008, 0.8343, 0.0513], ["Si", 0.0005, 0.3342, 0.0508], ["C", 0.1667, 0.5, 0.0641], ["C", 0.3333, 0.8333, 0.0641], ["C", 0.1667, 1.0, 0.0641], ["C", 0.3333, 0.3333, 0.0641], ["C", 0.5, 0.6667, 0.0641], ["C", 0.5, 0.1667, 0.0641], ["C", 0.6667, 0.5, 0.0641], ["C", 0.8333, 0.8333, 0.0641], ["C", 0.6667, 1.0, 0.0641], ["C", 0.8333, 0.3333, 0.0641], ["C", 0.0, 0.6667, 0.0641], ["C", 0.0, 0.1667, 0.0641], ["Si", 0.1667, 0.5, 0.1028], ["Si", 0.3333, 0.8333, 0.1028], ["Si", 0.1667, 1.0, 0.1028], ["Si", 0.3333, 0.3333, 0.1028], ["Si", 0.5, 0.6667, 0.1028], ["Si", 0.5, 0.1667, 0.1028], ["Si", 0.6667, 0.5, 0.1028], ["Si", 0.8333, 0.8333, 0.1028], ["Si", 0.6667, 1.0, 0.1028], ["Si", 0.8333, 0.3333, 0.1028], ["Si", 0.0, 0.6667, 0.1028], ["Si", 0.0, 0.1667, 0.1028], ["C", 0.1667, 0.6667, 0.1157], ["C", 0.3333, 0.0, 0.1157], ["C", 0.1667, 0.1667, 0.1157], ["C", 0.3333, 0.5, 0.1157], ["C", 0.5, 0.8333, 0.1157], ["C", 0.5, 0.3333, 0.1157], ["C", 0.6667, 0.6667, 0.1157], ["C", 0.8333, 0.0, 0.1157], ["C", 0.6667, 0.1667, 0.1157], ["C", 0.8333, 0.5, 0.1157], ["C", 0.0, 0.8333, 0.1157], ["C", 0.0, 0.3333, 0.1157], ["Si", 0.1667, 0.6667, 0.1542], ["Si", 0.3333, 0.0, 0.1542], ["Si", 0.1667, 0.1667, 0.1542], ["Si", 0.3333, 0.5, 0.1542], ["Si", 0.5, 0.8333, 0.1542], ["Si", 0.5, 0.3333, 0.1542], ["Si", 0.6667, 0.6667, 0.1542], ["Si", 0.8333, 0.0, 0.1542], ["Si", 0.6667, 0.1667, 0.1542], ["Si", 0.8333, 0.5, 0.1542], ["Si", 0.0, 0.8333, 0.1542], ["Si", 0.0, 0.3333, 0.1542], ["C", 1.0, 0.5, 0.1669], ["C", 0.1667, 0.8333, 0.1669], ["C", 0.0, 0.0, 0.1669], ["C", 0.1667, 0.3333, 0.1669], ["C", 0.3333, 0.6667, 0.1669], ["C", 0.3333, 0.1667, 0.1669], ["C", 0.5, 0.5, 0.1669], ["C", 0.6667, 0.8333, 0.1669], ["C", 0.5, 1.0, 0.1669], ["C", 0.6667, 0.3333, 0.1669], ["C", 0.8333, 0.6667, 0.1669], ["C", 0.8333, 0.1667, 0.1669], ["Si", 1.0, 0.5, 0.2056], ["Si", 0.1667, 0.8333, 0.2056], ["Si", 0.0, 0.0, 0.2056], ["Si", 0.1667, 0.3333, 0.2056], ["Si", 0.3333, 0.6667, 0.2056], ["Si", 0.3333, 0.1667, 0.2056], ["Si", 0.5, 0.5, 0.2056], ["Si", 0.6667, 0.8333, 0.2056], ["Si", 0.5, 1.0, 0.2056], ["Si", 0.6667, 0.3333, 0.2056], ["Si", 0.8333, 0.6667, 0.2056], ["Si", 0.8333, 0.1667, 0.2056], ["C", 0.1667, 0.6667, 0.2184], ["C", 0.3333, 0.0, 0.2184], ["C", 0.1667, 0.1667, 0.2184], ["C", 0.3333, 0.5, 0.2184], ["C", 0.5, 0.8333, 0.2184], ["C", 0.5, 0.3333, 0.2184], ["C", 0.6667, 0.6667, 0.2184], ["C", 0.8333, 0.0, 0.2184], ["C", 0.6667, 0.1667, 0.2184], ["C", 0.8333, 0.5, 0.2184], ["C", 0.0, 0.8333, 0.2184], ["C", 0.0, 0.3333, 0.2184], ["H", 0.1667, 0.6667, 0.2403], ["H", 0.3333, 0.0, 0.2403], ["H", 0.1667, 0.1667, 0.2403], ["H", 0.3333, 0.5, 0.2403], ["H", 0.5, 0.8333, 0.2403], ["H", 0.5, 0.3333, 0.2403], ["H", 0.6667, 0.6667, 0.2403], ["H", 0.8333, 0.0, 0.2403], ["H", 0.6667, 0.1667, 0.2403], ["H", 0.8333, 0.5, 0.2403], ["H", 0.0, 0.8333, 0.2403], ["H", 0.0, 0.3333, 0.2403], ["O", 0.8441, 0.6719, 0.968], ["Zn", 0.4255, 0.9473, 0.8436], ["Zn", 0.3405, 0.8513, 0.9468], ["O", 0.6684, 0.8447, 0.9667], ["Zn", 0.7735, 0.1883, 0.8208], ["O", 0.2439, 0.7551, 0.7622], ["N", 0.3211, 0.1664, 0.5966], ["N", 0.8025, 0.3467, 0.6426], ["O", 0.4882, 0.7196, 0.8022], ["O", 0.9938, 0.4975, 0.5915], ["Zn", 0.0558, 0.4011, 0.8483], ["O", 0.8272, 0.9752, 0.6491], ["Zn", 0.1772, 0.2069, 0.6142], ["O", 0.2967, 0.0707, 0.7739], ["O", 0.4388, 0.8418, 0.6485], ["O", 0.6545, 0.2722, 0.8709], ["O", 0.507, 0.0128, 0.5952], ["O", 0.4978, 0.5085, 0.5921], ["Zn", 0.1078, 0.7029, 0.84], ["N", 0.0395, 0.7924, 0.8115], ["Zn", 0.8867, 0.8028, 0.7893], ["O", 0.6241, 0.0173, 0.84], ["Zn", 0.5785, 0.3664, 0.721], ["O", 0.123, 0.5019, 0.8061], ["O", 0.7806, 0.8221, 0.7025], ["O", 0.6256, 0.9943, 0.6922], ["Zn", 0.9062, 0.7747, 0.8418], ["Zn", 0.3239, 0.512, 0.727], ["N", 0.1437, 0.1427, 0.9071], ["Zn", 0.6422, 0.3507, 0.6577], ["Zn", 0.1602, 0.4909, 0.946], ["Zn", 0.3249, 0.0104, 0.6177], ["N", 0.9977, 0.5328, 0.8606], ["N", 0.2144, 0.565, 0.7009], ["Zn", 0.1449, 0.4082, 0.6728], ["O", 0.3264, 0.1731, 0.9664], ["O", 0.4099, 0.0045, 0.7222], ["Zn", 0.3394, 0.6276, 0.8767], ["Zn", 0.8142, 0.3382, 0.7723], ["Zn", 0.307, 0.6961, 0.6713], ["O", 0.914, 0.0245, 0.7435], ["Zn", 0.4419, 0.5799, 0.9373], ["O", 0.8263, 0.159, 0.5922], ["Zn", 0.6512, 0.8389, 0.8909], ["O", 0.3031, 0.745, 0.849], ["Zn", 0.2978, 0.2133, 0.6639], ["O", 0.6047, 0.9878, 0.7605], ["O", 0.8316, 0.1836, 0.9659], ["Zn", 0.1194, 0.6328, 0.727], ["N", 0.2102, 0.3435, 0.7509], ["O", 0.521, 0.524, 0.9656], ["O", 0.5145, 0.003, 0.9665], ["Zn", 0.7988, 0.4408, 0.8478], ["Zn", 0.6459, 0.6907, 0.7302], ["O", 0.9606, 0.5303, 0.7559], ["Zn", 0.2645, 0.2181, 0.7654], ["Zn", 0.2667, 0.3318, 0.8917], ["Zn", 0.6256, 0.8787, 0.6615], ["Zn", 0.8384, 0.7433, 0.8945], ["Zn", 0.1523, 0.1628, 0.9472], ["Zn", 0.1967, 0.0044, 0.8101], ["O", 0.9995, 0.9998, 0.5941], ["O", 0.8099, 0.4664, 0.9185], ["O", 0.3231, 0.0365, 0.6595], ["Zn", 0.794, 0.5512, 0.7554], ["Zn", 0.0826, 0.6503, 0.7874], ["O", 0.3272, 0.6619, 0.5918], ["O", 0.6422, 0.3116, 0.966], ["O", 0.1745, 0.8429, 0.5947], ["N", 0.6314, 0.3316, 0.7577], ["O", 0.9972, 0.0039, 0.9662], ["Zn", 0.7902, 0.016, 0.7126], ["O", 0.8863, 0.2195, 0.7861], ["Zn", 0.0778, 0.2027, 0.7246], ["Zn", 0.9452, 0.0687, 0.8992], ["Zn", 0.5223, 0.5264, 0.673], ["Zn", 0.7095, 0.0145, 0.9444], ["Zn", 0.8181, 0.2724, 0.6784], ["Zn", 0.093, 0.3511, 0.7801], ["Zn", 0.9992, 0.8204, 0.6137], ["Zn", 0.4822, 0.0722, 0.6846], ["Zn", 0.959, 0.0643, 0.8359], ["N", 0.8257, 0.66, 0.5966], ["O", 0.6401, 0.2715, 0.6952], ["Zn", 0.4763, 0.3421, 0.6125], ["O", 0.5112, 0.4973, 0.7117], ["Zn", 0.9969, 0.1112, 0.6685], ["N", 0.159, 0.2661, 0.6507], ["N", 0.9943, 0.7834, 0.6537], ["Zn", 0.8327, 0.4919, 0.612], ["Zn", 0.8253, 0.7871, 0.6653], ["O", 0.1775, 0.3403, 0.9657], ["Zn", 0.1848, 0.983, 0.9096], ["O", 0.1583, 0.3418, 0.591], ["Zn", 0.8262, 0.3589, 0.9492], ["O", 0.0863, 0.8065, 0.7187], ["O", 0.9078, 0.2017, 0.8509], ["N", 0.7341, 0.6819, 0.7649], ["O", 0.6547, 0.332, 0.5922], ["N", 0.0106, 0.5133, 0.9628], ["Zn", 0.3131, 0.6074, 0.8218], ["Zn", 0.2939, 0.3273, 0.8247], ["O", 0.1344, 0.1538, 0.8137], ["Zn", 0.4935, 0.8771, 0.7214], ["O", 0.2878, 0.5214, 0.9117], ["O", 0.6226, 0.6949, 0.6508], ["Zn", 0.0058, 0.6849, 0.9478], ["Zn", 0.574, 0.3479, 0.7955], ["Zn", 0.6581, 0.6623, 0.6129], ["O", 0.3412, 0.6769, 0.964], ["Zn", 0.0206, 0.6254, 0.6513], ["Zn", 0.6985, 0.1984, 0.6138], ["Zn", 0.5589, 0.5393, 0.8523], ["N", 0.7493, 0.0282, 0.9057], ["O", 0.1451, 0.557, 0.646], ["O", 0.937, 0.2154, 0.6974], ["Zn", 0.6456, 0.416, 0.8985], ["O", 0.6512, 0.6819, 0.9134], ["Zn", 0.4586, 0.2193, 0.8604], ["O", 0.0201, 0.7739, 0.9107], ["Zn", 0.5464, 0.1272, 0.751], ["Zn", 0.7927, 0.0167, 0.7741], ["O", 0.7626, 0.6024, 0.8618], ["O", 0.6571, 0.8367, 0.5938], ["Zn", 0.238, 0.9222, 0.7458], ["O", 0.3348, 0.0577, 0.8404], ["O", 0.4756, 0.7088, 0.738], ["O", 0.8154, 0.921, 0.8084], ["N", 0.4828, 0.3666, 0.6512], ["Zn", 0.4704, 0.1481, 0.9472], ["Zn", 0.1576, 0.4989, 0.6101], ["O", 0.2541, 0.4359, 0.8543], ["O", 0.5424, 0.7124, 0.8616], ["O", 0.7433, 0.3508, 0.8119], ["Zn", 0.1397, 0.911, 0.681], ["Zn", 0.9649, 0.8938, 0.7233], ["Zn", 0.7252, 0.1388, 0.8771], ["Zn", 0.6344, 0.8465, 0.8298], ["Zn", 0.4705, 0.8227, 0.6111], ["Zn", 0.9719, 0.5796, 0.8954], ["O", 0.1045, 0.0669, 0.6984], ["O", 0.1759, 0.8412, 0.9667], ["O", 0.4679, 0.3785, 0.8815], ["O", 0.8953, 0.91, 0.8665], ["Zn", 0.8374, 0.0068, 0.6112], ["N", 0.4928, 0.4416, 0.8161], ["Zn", 0.5731, 0.6016, 0.7901], ["Zn", 0.4374, 0.7958, 0.7712], ["Zn", 0.7149, 0.7087, 0.95], ["O", 0.3653, 0.9963, 0.9195]]}, "structure_after_r2scan": {"lattice_angstrom": [[9.228, 5.328, 0.0], [-9.228, 5.328, 0.0], [0.0, 0.0, 48.996]], "sites_fractional": [["Si", 0.9965, 0.4964, 0.5587], ["Si", 0.1673, 0.8323, 0.5604], ["Si", 0.0018, 0.9992, 0.56], ["Si", 0.1642, 0.3324, 0.5587], ["Si", 0.3316, 0.6641, 0.5586], ["Si", 0.3295, 0.1634, 0.5613], ["Si", 0.497, 0.4978, 0.5592], ["Si", 0.6623, 0.8313, 0.5592], ["Si", 0.4968, 0.9997, 0.5601], ["Si", 0.6653, 0.3308, 0.5595], ["Si", 0.8306, 0.6699, 0.5601], ["Si", 0.8318, 0.1628, 0.559], ["C", 0.1641, 0.6644, 0.5469], ["C", 0.3317, 0.9991, 0.547], ["C", 0.1654, 0.1658, 0.5469], ["C", 0.3316, 0.4983, 0.5461], ["C", 0.4979, 0.8335, 0.5468], ["C", 0.498, 0.3304, 0.5473], ["C", 0.6636, 0.6662, 0.5466], ["C", 0.8325, 0.9967, 0.5471], ["C", 0.6655, 0.1648, 0.5471], ["C", 0.831, 0.5004, 0.5471], ["C", 0.0004, 0.8329, 0.5472], ["C", 0.9968, 0.3307, 0.5462], ["Si", 0.1661, 0.6664, 0.5081], ["Si", 0.333, 1.0, 0.5084], ["Si", 0.1667, 0.1663, 0.5083], ["Si", 0.3331, 0.4996, 0.5078], ["Si", 0.4996, 0.8334, 0.508], ["Si", 0.4994, 0.3324, 0.5084], ["Si", 0.6662, 0.6666, 0.508], ["Si", 0.8334, 0.9992, 0.5081], ["Si", 0.6662, 0.1663, 0.5082], ["Si", 0.8328, 0.5003, 0.5082], ["Si", 0.0003, 0.8333, 0.5083], ["Si", 0.9993, 0.3328, 0.5078], ["C", 0.1667, 0.5, 0.4952], ["C", 0.3333, 0.8333, 0.4952], ["C", 0.1667, 1.0, 0.4952], ["C", 0.3333, 0.3333, 0.4952], ["C", 0.5, 0.6667, 0.4952], ["C", 0.5, 0.1667, 0.4952], ["C", 0.6667, 0.5, 0.4952], ["C", 0.8333, 0.8333, 0.4952], ["C", 0.6667, 1.0, 0.4952], ["C", 0.8333, 0.3333, 0.4952], ["C", 0.0, 0.6667, 0.4952], ["C", 0.0, 0.1667, 0.4952], ["Si", 0.1667, 0.5, 0.4565], ["Si", 0.3333, 0.8333, 0.4565], ["Si", 0.1667, 1.0, 0.4565], ["Si", 0.3333, 0.3333, 0.4565], ["Si", 0.5, 0.6667, 0.4565], ["Si", 0.5, 0.1667, 0.4565], ["Si", 0.6667, 0.5, 0.4565], ["Si", 0.8333, 0.8333, 0.4565], ["Si", 0.6667, 1.0, 0.4565], ["Si", 0.8333, 0.3333, 0.4565], ["Si", 0.0, 0.6667, 0.4565], ["Si", 0.0, 0.1667, 0.4565], ["C", 0.1667, 0.6667, 0.4437], ["C", 0.3333, 0.0, 0.4437], ["C", 0.1667, 0.1667, 0.4437], ["C", 0.3333, 0.5, 0.4437], ["C", 0.5, 0.8333, 0.4437], ["C", 0.5, 0.3333, 0.4437], ["C", 0.6667, 0.6667, 0.4437], ["C", 0.8333, 0.0, 0.4437], ["C", 0.6667, 0.1667, 0.4437], ["C", 0.8333, 0.5, 0.4437], ["C", 0.0, 0.8333, 0.4437], ["C", 0.0, 0.3333, 0.4437], ["Si", 0.1667, 0.6667, 0.4051], ["Si", 0.3333, 0.0, 0.4051], ["Si", 0.1667, 0.1667, 0.4051], ["Si", 0.3333, 0.5, 0.4051], ["Si", 0.5, 0.8333, 0.4051], ["Si", 0.5, 0.3333, 0.4051], ["Si", 0.6667, 0.6667, 0.4051], ["Si", 0.8333, 0.0, 0.4051], ["Si", 0.6667, 0.1667, 0.4051], ["Si", 0.8333, 0.5, 0.4051], ["Si", 0.0, 0.8333, 0.4051], ["Si", 0.0, 0.3333, 0.4051], ["C", 1.0, 0.5, 0.3924], ["C", 0.1667, 0.8333, 0.3924], ["C", 0.0, 0.0, 0.3924], ["C", 0.1667, 0.3333, 0.3924], ["C", 0.3333, 0.6667, 0.3924], ["C", 0.3333, 0.1667, 0.3924], ["C", 0.5, 0.5, 0.3924], ["C", 0.6667, 0.8333, 0.3924], ["C", 0.5, 1.0, 0.3924], ["C", 0.6667, 0.3333, 0.3924], ["C", 0.8333, 0.6667, 0.3924], ["C", 0.8333, 0.1667, 0.3924], ["Si", 1.0, 0.5, 0.3538], ["Si", 0.1667, 0.8333, 0.3538], ["Si", 0.0, 0.0, 0.3538], ["Si", 0.1667, 0.3333, 0.3538], ["Si", 0.3333, 0.6667, 0.3538], ["Si", 0.3333, 0.1667, 0.3538], ["Si", 0.5, 0.5, 0.3538], ["Si", 0.6667, 0.8333, 0.3538], ["Si", 0.5, 1.0, 0.3538], ["Si", 0.6667, 0.3333, 0.3538], ["Si", 0.8333, 0.6667, 0.3538], ["Si", 0.8333, 0.1667, 0.3538], ["C", 0.1667, 0.6667, 0.3409], ["C", 0.3333, 0.0, 0.3409], ["C", 0.1667, 0.1667, 0.3409], ["C", 0.3333, 0.5, 0.3409], ["C", 0.5, 0.8333, 0.3409], ["C", 0.5, 0.3333, 0.3409], ["C", 0.6667, 0.6667, 0.3409], ["C", 0.8333, 0.0, 0.3409], ["C", 0.6667, 0.1667, 0.3409], ["C", 0.8333, 0.5, 0.3409], ["C", 0.0, 0.8333, 0.3409], ["C", 0.0, 0.3333, 0.3409], ["H", 0.1667, 0.6667, 0.319], ["H", 0.3333, 0.0, 0.319], ["H", 0.1667, 0.1667, 0.319], ["H", 0.3333, 0.5, 0.319], ["H", 0.5, 0.8333, 0.319], ["H", 0.5, 0.3333, 0.319], ["H", 0.6667, 0.6667, 0.319], ["H", 0.8333, 0.0, 0.319], ["H", 0.6667, 0.1667, 0.319], ["H", 0.8333, 0.5, 0.319], ["H", 0.0, 0.8333, 0.319], ["H", 0.0, 0.3333, 0.319], ["Si", 0.002, 0.5016, 0.9987], ["Si", 0.1698, 0.8377, 0.9997], ["Si", 0.9951, 0.0006, 0.9989], ["Si", 0.1685, 0.3345, 0.9992], ["Si", 0.3337, 0.6689, 0.999], ["Si", 0.3309, 0.1672, 0.9998], ["Si", 0.5033, 0.5012, 0.0005], ["Si", 0.6661, 0.8336, 0.0002], ["Si", 0.5028, 0.0018, 0.0005], ["Si", 0.6607, 0.3304, 0.9998], ["Si", 0.8365, 0.6683, 0.0007], ["Si", 0.8327, 0.1685, 0.9995], ["C", 0.1677, 0.6686, 0.0122], ["C", 0.3354, 0.0027, 0.0127], ["C", 0.1643, 0.1667, 0.0121], ["C", 0.3348, 0.5021, 0.0118], ["C", 0.4993, 0.8329, 0.0125], ["C", 0.4977, 0.3333, 0.0129], ["C", 0.6686, 0.668, 0.013], ["C", 0.8311, 0.0011, 0.0127], ["C", 0.6675, 0.1684, 0.0131], ["C", 0.8325, 0.4982, 0.012], ["C", 0.0023, 0.8369, 0.0124], ["C", 0.0019, 0.3348, 0.0118], ["Si", 0.1668, 0.6668, 0.051], ["Si", 0.3335, 0.0004, 0.0512], ["Si", 0.1659, 0.1665, 0.051], ["Si", 0.3334, 0.5004, 0.051], ["Si", 0.4995, 0.833, 0.0512], ["Si", 0.4996, 0.3331, 0.0514], ["Si", 0.6671, 0.6669, 0.0514], ["Si", 0.8329, 0.0003, 0.0512], ["Si", 0.6669, 0.1669, 0.0514], ["Si", 0.8332, 0.4992, 0.0509], ["Si", 0.0007, 0.8344, 0.0511], ["Si", 0.0003, 0.3335, 0.0509], ["C", 0.1667, 0.5, 0.0641], ["C", 0.3333, 0.8333, 0.0641], ["C", 0.1667, 1.0, 0.0641], ["C", 0.3333, 0.3333, 0.0641], ["C", 0.5, 0.6667, 0.0641], ["C", 0.5, 0.1667, 0.0641], ["C", 0.6667, 0.5, 0.0641], ["C", 0.8333, 0.8333, 0.0641], ["C", 0.6667, 1.0, 0.0641], ["C", 0.8333, 0.3333, 0.0641], ["C", 0.0, 0.6667, 0.0641], ["C", 0.0, 0.1667, 0.0641], ["Si", 0.1667, 0.5, 0.1028], ["Si", 0.3333, 0.8333, 0.1028], ["Si", 0.1667, 1.0, 0.1028], ["Si", 0.3333, 0.3333, 0.1028], ["Si", 0.5, 0.6667, 0.1028], ["Si", 0.5, 0.1667, 0.1028], ["Si", 0.6667, 0.5, 0.1028], ["Si", 0.8333, 0.8333, 0.1028], ["Si", 0.6667, 1.0, 0.1028], ["Si", 0.8333, 0.3333, 0.1028], ["Si", 0.0, 0.6667, 0.1028], ["Si", 0.0, 0.1667, 0.1028], ["C", 0.1667, 0.6667, 0.1157], ["C", 0.3333, 0.0, 0.1157], ["C", 0.1667, 0.1667, 0.1157], ["C", 0.3333, 0.5, 0.1157], ["C", 0.5, 0.8333, 0.1157], ["C", 0.5, 0.3333, 0.1157], ["C", 0.6667, 0.6667, 0.1157], ["C", 0.8333, 0.0, 0.1157], ["C", 0.6667, 0.1667, 0.1157], ["C", 0.8333, 0.5, 0.1157], ["C", 0.0, 0.8333, 0.1157], ["C", 0.0, 0.3333, 0.1157], ["Si", 0.1667, 0.6667, 0.1542], ["Si", 0.3333, 0.0, 0.1542], ["Si", 0.1667, 0.1667, 0.1542], ["Si", 0.3333, 0.5, 0.1542], ["Si", 0.5, 0.8333, 0.1542], ["Si", 0.5, 0.3333, 0.1542], ["Si", 0.6667, 0.6667, 0.1542], ["Si", 0.8333, 0.0, 0.1542], ["Si", 0.6667, 0.1667, 0.1542], ["Si", 0.8333, 0.5, 0.1542], ["Si", 0.0, 0.8333, 0.1542], ["Si", 0.0, 0.3333, 0.1542], ["C", 1.0, 0.5, 0.1669], ["C", 0.1667, 0.8333, 0.1669], ["C", 0.0, 0.0, 0.1669], ["C", 0.1667, 0.3333, 0.1669], ["C", 0.3333, 0.6667, 0.1669], ["C", 0.3333, 0.1667, 0.1669], ["C", 0.5, 0.5, 0.1669], ["C", 0.6667, 0.8333, 0.1669], ["C", 0.5, 1.0, 0.1669], ["C", 0.6667, 0.3333, 0.1669], ["C", 0.8333, 0.6667, 0.1669], ["C", 0.8333, 0.1667, 0.1669], ["Si", 1.0, 0.5, 0.2056], ["Si", 0.1667, 0.8333, 0.2056], ["Si", 0.0, 0.0, 0.2056], ["Si", 0.1667, 0.3333, 0.2056], ["Si", 0.3333, 0.6667, 0.2056], ["Si", 0.3333, 0.1667, 0.2056], ["Si", 0.5, 0.5, 0.2056], ["Si", 0.6667, 0.8333, 0.2056], ["Si", 0.5, 1.0, 0.2056], ["Si", 0.6667, 0.3333, 0.2056], ["Si", 0.8333, 0.6667, 0.2056], ["Si", 0.8333, 0.1667, 0.2056], ["C", 0.1667, 0.6667, 0.2184], ["C", 0.3333, 0.0, 0.2184], ["C", 0.1667, 0.1667, 0.2184], ["C", 0.3333, 0.5, 0.2184], ["C", 0.5, 0.8333, 0.2184], ["C", 0.5, 0.3333, 0.2184], ["C", 0.6667, 0.6667, 0.2184], ["C", 0.8333, 0.0, 0.2184], ["C", 0.6667, 0.1667, 0.2184], ["C", 0.8333, 0.5, 0.2184], ["C", 0.0, 0.8333, 0.2184], ["C", 0.0, 0.3333, 0.2184], ["H", 0.1667, 0.6667, 0.2403], ["H", 0.3333, 0.0, 0.2403], ["H", 0.1667, 0.1667, 0.2403], ["H", 0.3333, 0.5, 0.2403], ["H", 0.5, 0.8333, 0.2403], ["H", 0.5, 0.3333, 0.2403], ["H", 0.6667, 0.6667, 0.2403], ["H", 0.8333, 0.0, 0.2403], ["H", 0.6667, 0.1667, 0.2403], ["H", 0.8333, 0.5, 0.2403], ["H", 0.0, 0.8333, 0.2403], ["H", 0.0, 0.3333, 0.2403], ["O", 0.8426, 0.673, 0.9674], ["Zn", 0.4377, 0.9105, 0.845], ["Zn", 0.3467, 0.8521, 0.947], ["O", 0.6656, 0.8293, 0.9665], ["Zn", 0.7778, 0.1404, 0.8258], ["O", 0.2526, 0.7035, 0.7627], ["N", 0.3242, 0.1612, 0.5966], ["N", 0.8416, 0.3487, 0.6524], ["O", 0.4956, 0.6671, 0.8029], ["O", 0.9872, 0.4827, 0.5929], ["Zn", 0.0607, 0.3525, 0.8488], ["O", 0.8345, 0.9475, 0.6493], ["Zn", 0.1787, 0.1969, 0.6144], ["O", 0.2951, 0.0146, 0.7753], ["O", 0.4589, 0.8403, 0.6496], ["O", 0.6553, 0.2077, 0.87], ["O", 0.4928, 0.9975, 0.5939], ["O", 0.4983, 0.4972, 0.5926], ["Zn", 0.1106, 0.6516, 0.8407], ["N", 0.052, 0.7421, 0.8108], ["Zn", 0.901, 0.7474, 0.7871], ["O", 0.6312, 0.9598, 0.8417], ["Zn", 0.5716, 0.3015, 0.7225], ["O", 0.131, 0.4543, 0.8076], ["O", 0.7781, 0.762, 0.7033], ["O", 0.6044, 0.9092, 0.6974], ["Zn", 0.9073, 0.7247, 0.8388], ["Zn", 0.3307, 0.4541, 0.7294], ["N", 0.1451, 0.1184, 0.9074], ["Zn", 0.6539, 0.3174, 0.6597], ["Zn", 0.1325, 0.4746, 0.9434], ["Zn", 0.3325, 0.0033, 0.6158], ["N", 0.0023, 0.4831, 0.8618], ["N", 0.2495, 0.5525, 0.7018], ["Zn", 0.18, 0.3979, 0.6721], ["O", 0.3248, 0.1679, 0.9663], ["O", 0.4025, 0.9352, 0.7221], ["Zn", 0.3417, 0.588, 0.8775], ["Zn", 0.8123, 0.2694, 0.7748], ["Zn", 0.3127, 0.6815, 0.6687], ["O", 0.9108, 0.9573, 0.7464], ["Zn", 0.3779, 0.5179, 0.9464], ["O", 0.8294, 0.1483, 0.5928], ["Zn", 0.6603, 0.7871, 0.8918], ["O", 0.3108, 0.7027, 0.8491], ["Zn", 0.3086, 0.1814, 0.6625], ["O", 0.618, 0.9431, 0.7651], ["O", 0.8301, 0.1735, 0.9658], ["Zn", 0.1232, 0.5837, 0.7284], ["N", 0.2047, 0.286, 0.7518], ["O", 0.5171, 0.5085, 0.9666], ["O", 0.5064, 0.0016, 0.9672], ["Zn", 0.7954, 0.387, 0.8514], ["Zn", 0.6489, 0.6315, 0.7313], ["O", 0.9673, 0.4662, 0.7567], ["Zn", 0.2477, 0.1569, 0.7699], ["Zn", 0.2732, 0.301, 0.8913], ["Zn", 0.6363, 0.8481, 0.6629], ["Zn", 0.8756, 0.7244, 0.8924], ["Zn", 0.1541, 0.1525, 0.9467], ["Zn", 0.2137, 0.9533, 0.813], ["O", 0.0062, 0.0004, 0.5943], ["O", 0.8071, 0.4204, 0.9155], ["O", 0.3212, 0.0023, 0.6593], ["Zn", 0.7955, 0.4819, 0.7559], ["Zn", 0.0903, 0.5984, 0.7877], ["O", 0.3326, 0.6619, 0.5921], ["O", 0.6416, 0.3141, 0.9662], ["O", 0.1727, 0.8352, 0.5941], ["N", 0.6347, 0.2657, 0.7582], ["O", 0.9827, 0.0085, 0.9656], ["Zn", 0.7689, 0.9441, 0.7182], ["O", 0.8959, 0.1641, 0.7905], ["Zn", 0.0674, 0.1401, 0.727], ["Zn", 0.9578, 0.0444, 0.8912], ["Zn", 0.5318, 0.4912, 0.6742], ["Zn", 0.7917, 0.004, 0.9453], ["Zn", 0.8246, 0.2326, 0.685], ["Zn", 0.0959, 0.3081, 0.7807], ["Zn", 0.0077, 0.8152, 0.6149], ["Zn", 0.4759, 0.0057, 0.6841], ["Zn", 0.9719, 0.0186, 0.833], ["N", 0.8273, 0.6797, 0.5955], ["O", 0.6295, 0.2066, 0.695], ["Zn", 0.4892, 0.3303, 0.6121], ["O", 0.5107, 0.4369, 0.7124], ["Zn", 0.9994, 0.0802, 0.6714], ["N", 0.1642, 0.2348, 0.6533], ["N", 0.9936, 0.7416, 0.6529], ["Zn", 0.8365, 0.5179, 0.6072], ["Zn", 0.8273, 0.7493, 0.6653], ["O", 0.1829, 0.3421, 0.9648], ["Zn", 0.188, 0.9617, 0.909], ["O", 0.1579, 0.3358, 0.592], ["Zn", 0.8182, 0.3408, 0.9497], ["O", 0.0865, 0.7523, 0.7195], ["O", 0.9274, 0.1489, 0.8532], ["N", 0.7422, 0.6191, 0.7649], ["O", 0.6737, 0.3315, 0.594], ["N", 0.9997, 0.5039, 0.9631], ["Zn", 0.3221, 0.5616, 0.8228], ["Zn", 0.3054, 0.2775, 0.8268], ["O", 0.1514, 0.1071, 0.8122], ["Zn", 0.4313, 0.7614, 0.717], ["O", 0.2732, 0.4926, 0.9129], ["O", 0.6199, 0.6619, 0.6519], ["Zn", 0.0046, 0.6787, 0.9488], ["Zn", 0.5799, 0.2894, 0.7967], ["Zn", 0.6509, 0.6556, 0.6129], ["O", 0.3323, 0.6674, 0.9642], ["Zn", 0.9838, 0.5578, 0.6534], ["Zn", 0.8105, 0.269, 0.6169], ["Zn", 0.5631, 0.4846, 0.8523], ["N", 0.7636, 0.9763, 0.9062], ["O", 0.1562, 0.539, 0.6471], ["O", 0.9149, 0.1449, 0.7028], ["Zn", 0.6517, 0.4391, 0.904], ["O", 0.692, 0.6416, 0.9119], ["Zn", 0.4547, 0.1497, 0.8741], ["O", 0.047, 0.7443, 0.91], ["Zn", 0.5507, 0.0606, 0.7485], ["Zn", 0.7999, 0.9627, 0.7777], ["O", 0.7709, 0.5608, 0.8607], ["O", 0.6553, 0.8316, 0.5938], ["Zn", 0.2379, 0.8703, 0.747], ["O", 0.3364, 0.0112, 0.846], ["O", 0.4813, 0.6481, 0.7413], ["O", 0.8227, 0.8548, 0.81], ["N", 0.4979, 0.3354, 0.6511], ["Zn", 0.4752, 0.1478, 0.9476], ["Zn", 0.169, 0.5015, 0.6099], ["O", 0.2631, 0.3923, 0.8547], ["O", 0.5456, 0.6588, 0.8635], ["O", 0.753, 0.3006, 0.8135], ["Zn", 0.1383, 0.8705, 0.6801], ["Zn", 0.9614, 0.8334, 0.7236], ["Zn", 0.7173, 0.0853, 0.8824], ["Zn", 0.6377, 0.7903, 0.8308], ["Zn", 0.477, 0.8273, 0.6112], ["Zn", 0.9822, 0.5388, 0.8966], ["O", 0.0926, 0.0106, 0.6993], ["O", 0.1771, 0.8405, 0.966], ["O", 0.4729, 0.3378, 0.8845], ["O", 0.932, 0.8754, 0.8645], ["Zn", 0.8369, 0.9895, 0.6115], ["N", 0.5008, 0.3902, 0.8159], ["Zn", 0.5797, 0.5497, 0.7901], ["Zn", 0.4516, 0.7531, 0.7718], ["Zn", 0.6887, 0.6782, 0.9498], ["O", 0.3842, 0.0075, 0.9168]]}, "definitions": "The barrier for holes is the channel's valence edge less the insulator's, and that for electrons is the insulator's conduction edge less the channel's. By our own rule, the glass's valence edge passes over one filled level for every 20 anions, which in oxides usually puts it 0.2 to 0.7 eV under the highest, and with nitrogen can put it further. Its conduction edge passes over up to as many empty levels that are spread over fewer than ten atoms.", "run_times": ["r²SCAN and HSE06 on the channel's crystal (8 atoms): 8 s on 16 vCPUs (Intel Xeon).", "melt, quench and vibrations of the glass with PET-MAD, 6 runs (147 atoms): 2,649 to 4,424 s each on 4 vCPUs (AMD EPYC).", "r²SCAN relaxation of the glass in the DFT code, with no result: 371 s on 16 vCPUs (AMD EPYC).", "r²SCAN relaxation of the glass in the DFT code, 5 runs (147 atoms): 238 to 810 s each on 16 vCPUs (AMD EPYC, Intel Xeon).", "levels of the glass in the DFT code, once with HSE06 and twice with dielectric-dependent PBE0, 5 runs (147 atoms): 733 to 990 s each on 16 vCPUs (AMD EPYC).", "melt and quench of the insulator on the channel with PET-MAD, 10 runs (318 atoms): 708 to 2,526 s each on 16 vCPUs (AMD EPYC, Intel Xeon).", "r²SCAN relaxation of the stack in the DFT code, 10 runs (414 atoms): 269 to 983 s each on 16 vCPUs (AMD EPYC, Intel Xeon)."]}